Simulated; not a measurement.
{"formula": "TeSe2", "space_group": "R-3m", "property": "relaxed structure and formation energy", "method": {"name": "r²SCAN+rVV10", "program": "our DFT code", "known_error": "On layered crystals in our tests, it missed measured formation enthalpies by 0.08 eV per atom and volumes by 1.9% on average. Its competing phases and elements may have used one too. Put on one zero, their energies agreed within 0.13 meV per atom in nine of ten, but about one magnetic run in fifty ended in another state."}, "notes": ["A learned potential took the relaxation's first steps, and DFT finished it. No distortion of lower symmetry was looked for, except any that an order of spins or orbitals brings, so the crystal may be unstable against one.", "The values with spin–orbit coupling rest on a further run, with no atom moved. All the others leave it out. In our tests on six compounds, our DFT code and VASP differed by 0.01 eV per atom on average in the coupling's effect on the formation energy.", "The hull is built from a list of measured and predicted phases of these elements, in the same method. Most of those were relaxed by a learned potential and then loosely by DFT, which in a few left the potential's cell as it was.", "The formation energy is relative to trigonal Te and trigonal Se.", "Its two gaps alone don't show whether spin–orbit coupling has inverted the bands.", "With spin–orbit coupling a gap in r²SCAN+rVV10 is usually too narrow, unless the bands are inverted, so it needn't be nearer the real one than the gap without."], "caution": "Some of these results are doubtful; see the notes after them.", "structure": {"cell": {"a": 3.937, "c": 18.792}, "sites": [["Te", "3a", 0, 0, 0], ["Se", "6c", 0, 0, 0.2448]], "relaxed_in": "r²SCAN+rVV10", "before_relaxation": {"source": "a calculated one from the Alexandria database", "space_group": "R-3m", "cell": {"a": 3.984, "c": 20.14}, "sites": [["Te", "3a", 0, 0, 0], ["Se", "6c", 0, 0, 0.2508]]}}, "values": {"formation_energy_eV_per_atom": 0.005, "energy_above_hull_meV_per_atom": 19, "cohesive_energy_eV_per_atom": 2.63, "band_gap_eV": 0.22, "gap_is_direct": false, "least_direct_gap_eV": 0.23, "density_g_per_cm3": 5.64, "volume_Å3_per_atom": 28.03, "magnetic_order": "none", "formation_energy_with_spin_orbit_eV_per_atom": 0.016, "band_gap_with_spin_orbit_eV": 0.1, "least_direct_gap_with_spin_orbit_eV": 0.1, "dimensions_of_bonding": 2, "is_polar": false, "nearest_neighbours_Å": {"Te–Se": 2.82}, "neighbours": {"Te": "6 Se at 2.82 Å [TeSe₆ octahedron]", "Se": "3 Te at 2.82 Å"}, "lowest_mixture_of_other_formulas": [{"formula": "TeSe", "space_group": "P1", "share_of_atoms": 0.667, "formation_energy_eV_per_atom": -0.015, "structure_is_from": "the Materials Project"}, {"formula": "Se", "share_of_atoms": 0.333}], "energy_above_that_mixture_meV_per_atom": 15}, "notes_on_the_results": {"notes": ["With a gap as narrow as this crystal's, r²SCAN+rVV10 can put the wrong valley lowest, as it does in Ge.", "Through its 6 Se, Te shares edges with 6 Te.", "The strongest bonds, judged by their lengths, form layers, and the shortest contact between those is Se–Se at 3.71 Å.", "The crystal lies 19 meV per atom above another structure of this formula, one from the Materials Project in space group C2, whose strongest bonds, judged by their lengths, form chains. That structure has a formation energy of −0.014 eV per atom and 28.5 Å³ per atom, and is listed with 3 atoms in its primitive cell. On its own mesh of k-points, that structure's gap is 1.0 eV in r²SCAN+rVV10.", "No moments survive from a start with parallel spins.", "The band gap is indirect, from a point near k = (0.04, 0.02, 1.5) to the zone-boundary point k = (0, 0, 1.5). At their nearest, the two edges' k-points lie 0.10 Å⁻¹ apart. The least direct gap lies at the zone-boundary point k = (0, 0, 1.5). Here k is in the reciprocal axes of the conventional cell.", "In r²SCAN+rVV10, a gap as narrow as this crystal's is often half the real one, or less."]}, "run_times": {"relaxation_and_ground_state": ["The learned potential PET-MAD, first guess at the structure, which DFT may not use (3 atoms): 12 s on 4 vCPUs (Intel Xeon).", "Our DFT code, r²SCAN+rVV10 single point, 4 runs (3 atoms): from 3 s (196 k-points, light settings) to 4 s (196 k-points, spin-polarised, light settings) on 4 vCPUs (AMD EPYC), summing to 14 s.", "Our DFT code, r²SCAN+rVV10 relaxation, 2 runs (3 atoms): 9 s (242 k-points, 7 steps) and 9 s (500 k-points, 6 steps) on 4 vCPUs (AMD EPYC).", "Our DFT code, r²SCAN+rVV10 single point with band energies, 4 runs (3 atoms, 256 k-points): from 3 s (bands at 15 k-points) to 6 s (bands at 156 k-points) on 4 vCPUs (AMD EPYC), summing to 17 s.", "Our DFT code, r²SCAN+rVV10+SOC single point with band energies (3 atoms, 196 k-points, bands at 11 k-points): 6 s on 4 vCPUs (AMD EPYC).", "Our DFT code, r²SCAN+rVV10+SOC single point with band energies (3 atoms, 196 k-points, with a search for the band edges over many further k-points): 5 s on 16 vCPUs (AMD EPYC).", "Together these used 5.8 vCPU-minutes."]}}